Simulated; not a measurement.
{"formula": "Ba3Sr9Al4O16F4", "space_group": "P422", "property": "electronic permittivity and Born charges", "method": {"name": "HSE06 perturbation theory, with the ions held, on the structure from r²SCAN", "program": "dft", "known_error": "In our tests of HSE06 on 19 crystals without moments, the electronic permittivity was typically 2% from the measured one, and at worst 35% too low."}, "notes": ["The indices and the reflectance, at normal incidence, hold well below the gap and above the vibrations, and the polarisability is by Clausius and Mossotti's relation. A single permittivity is a mean over directions, and the single index and the reflectance follow from the mean electronic permittivity. The principal indices are listed lowest first, and the birefringence is their spread.", "Tensors have x along a and y in the plane of a and b, and a Born tensor is that of the atom at its site's listed position, with a row for each direction of the field. An element's sites are numbered in the structure's order.", "The structure's stability wasn't tested in HSE06.", "The remaining notes are on the crystal's structure and ground state.", "The gap in r²SCAN is typically 20 to 30% too narrow, by our tests."], "values": {"electronic_permittivity": 3.17, "refractive_index": 1.78, "principal_refractive_indices": [1.77, 1.786, 1.786], "birefringence": 0.016, "reflectance_below_the_gap": 0.079, "electronic_polarisability_Å3_per_formula_unit": 52.9, "electronic_permittivity_tensor": [[3.19, 0, 0], [0, 3.19, 0], [0, 0, 3.13]], "born_charges_e": [{"site": "Ba1", "mean": 2.62, "tensor": [[2.77, 0, 0], [0, 2.77, 0], [0, 0, 2.33]]}, {"site": "Ba2", "mean": 2.62, "tensor": [[2.73, 0, 0], [0, 2.73, 0], [0, 0, 2.39]]}, {"site": "Ba3", "mean": 2.61, "tensor": [[2.78, 0, 0], [0, 2.78, 0], [0, 0, 2.26]]}, {"site": "Sr1", "mean": 2.52, "tensor": [[2.62, 0, 0], [0, 2.62, 0], [0, 0, 2.31]]}, {"site": "Sr2", "mean": 2.48, "tensor": [[2.42, -0.24, 0], [-0.24, 2.46, -0.01], [0, 0, 2.56]]}, {"site": "Al1", "mean": 2.42, "tensor": [[2.3, 0, 0], [0, 2.33, 0], [0, 0, 2.62]]}, {"site": "Al2", "mean": 2.41, "tensor": [[2.33, 0, 0], [0, 2.22, 0], [0, 0, 2.69]]}, {"site": "O1", "mean": -2.16, "tensor": [[-2.15, 0.11, 0.17], [0.11, -2.14, -0.17], [0.14, -0.14, -2.18]]}, {"site": "O2", "mean": -2.14, "tensor": [[-2.05, 0.15, -0.22], [0.16, -2.16, 0.15], [-0.2, 0.12, -2.2]]}, {"site": "F1", "mean": -1.39, "tensor": [[-1.38, 0.03, 0], [-0.03, -1.38, 0], [0, 0, -1.4]]}, {"site": "F2", "mean": -1.38, "tensor": [[-1.42, -0.03, 0], [0.03, -1.42, 0], [0, 0, -1.29]]}]}, "structure": {"cell": {"a": 6.868, "c": 11.187}, "sites": [["Ba", "1a", 0, 0, 0], ["Ba", "1b", 0, 0, 0.5], ["Ba", "1c", 0.5, 0.5, 0], ["Sr", "1d", 0.5, 0.5, 0.5], ["Sr", "8p", 0.1694, 0.3322, 0.2512], ["Al", "2e", 0.5, 0, 0], ["Al", "2f", 0.5, 0, 0.5], ["O", "8p", 0.1396, 0.3616, 0.8963], ["O", "8p", 0.1429, 0.3633, 0.6024], ["F", "2g", 0, 0, 0.2515], ["F", "2h", 0.5, 0.5, 0.2567]], "relaxed_in": "r²SCAN", "starting_structure": "a calculated one from the Materials Project"}, "ground_state": {"method": "r²SCAN", "program": "dft", "energy_above_hull_meV_per_atom": 0, "magnetic_order": "none"}, "run_times": {"this_property": ["HSE06 single point (36 atoms, 8 k-points): 27 s on 16 vCPUs (AMD EPYC).", "HSE06 DFPT permittivity and Born charges with their ground state (36 atoms, 8 k-points, further k-points of its own for the field's response): 79 s on 32 vCPUs (AMD EPYC).", "Together these used 49 vCPU-minutes."]}}